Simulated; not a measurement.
{"material": "amorphous SiO₂/largely crystalline HfO₂ with an oxide layer of 75% Cs and 25% Mg", "family": "dipole layers between amorphous silica and largely crystalline hafnia", "design": {"dopant": "Cs", "codopant": "Mg", "share": 25}, "added_cations_1e14_per_cm2": {"Cs": 5.44, "Mg": 1.81}, "method": "Learned potentials made this structure. NEP89 quenched the two films, and PET-MAD relaxed them, and then, with every mass set to 25 u, melted the middle of the stack at 5000 K, held it at 3200 K for 4.5 ps, cooled it to 1400 K in 9 ps and then to 100 K, and relaxed it. r²SCAN at 500 eV (PAW, Γ point, dipole correction) then relaxed it for up to 12 steps, towards 0.12 eV/Å. Atoms tagged 0 stayed where the potentials put them, and those tagged 2 moved as one body. The undoped stacks' and crystalline oxides' values were calculated beforehand in the DFT code, with the same PAW files. A threshold shift is the vacuum step of a blank, which is the same stack with a layer of HfO₂, less this stack's.", "check_against_measurements": "This method missed its check: for six elements, differences between mean shifts were 0.32 V off, where 0.25 was allowed and predicting no change gives 0.44. That supports a large change's direction, and not its size. The other quantities are unchecked. No measured shift was compared for Cs.", "limits": "There is no silicon channel, gate metal or fixed charge, and the layer was put at the interface by hand. The potentials have no explicit long-range electrostatics. PET-MAD's energies favour large dipoles more than r²SCAN's do, so it probably exaggerates differences between layers. The slab's free faces can set its gap. The melt's height is fixed by an assumed volume for each oxide, which the added thickness mostly repeats.", "note": "This is one small glass. Its step scatters from glass to glass by 0.6 to 1.2 V, depending on the layer, so only the mean of many is a prediction. A state's shares are as the DFT code divides it among the atoms, and another division would give other shares.", "zero_of_the_shifts": "The blank only adds HfO₂ to HfO₂, which should shift nothing, yet its vacuum step lies 0.26 ± 0.05 V from that of the stack with no layer, for an unknown cause. So the zero of these shifts is unsure by about that much, and those from the blank were mostly more negative than the measured ones.", "threshold_shift_of_all_cells_V": {"mean": -1.752, "standard_error": 0.116, "cells": 122, "mean_from_the_stack_with_no_layer": -1.481}, "r2SCAN": {"vacuum_step_hafnia_less_silica_eV": 3.002, "slab_gap_eV": 1.115, "highest_filled_state_shares": {"O": 0.95, "Si": 0.0, "Hf": 0.03, "Cs": 0.01, "Mg": 0.01}, "lowest_empty_state_shares": {"O": 0.72, "Si": 0.27, "Hf": 0.0, "Cs": 0.01, "Mg": 0.0}, "threshold_shift_V": -4.908, "largest_force_left_eV_per_angstrom": 0.062, "dopants": {"Cs": {"effective_coordination_number": 5.31, "oxygen_bond_angstrom": 3.031, "share_of_its_oxygens_on_Si": 0.5, "share_of_its_oxygens_on_Hf": 0.5}, "Mg": {"effective_coordination_number": 4.68, "oxygen_bond_angstrom": 2.056, "share_of_its_oxygens_on_Si": 0.1, "share_of_its_oxygens_on_Hf": 0.9}}, "Si_O_Si_bridges": 47, "oxygens_on_one_Si": 2, "O_O_bonds": 0}, "structure_from_the_learned_potentials": {"cell_angstrom": [10.5, 10.5, 30.0], "elements": "O O O O O Si O Si O O O O Si O Si O Si O Si O O O O Si O Si Si Si O Si O O O Si O Si Si O Si Si O O Si O O Si O Si O O O O O O O Si Si O O O O Si O O O O O O Si O O Si O Hf O O O O Hf Hf O O Hf O O Hf O O Hf O Hf O O O O O Hf O Hf O O O O O O O Hf O O O Hf Hf Hf O O Hf O Hf Hf O O O Hf Hf Hf O O O O O O Hf Hf Hf O O Hf O O O O O O Hf O Cs Cs Cs Mg O O O Cs Mg O Cs Cs", "tags": "0001011101010110011000000001011011100000001011011100110001011111101111011222212112112211212122221211222212212112211212122211112221121112111112121111111111111", "positions_angstrom": [[1.98, 3.914, 7.978], [7.871, 2.614, 8.095], [5.545, 5.747, 6.599], [3.131, 9.58, 10.535], [4.013, 0.08, 6.019], [2.326, 2.112, 11.221], [3.718, 5.41, 10.591], [0.84, 4.527, 11.772], [9.98, 6.447, 5.218], [8.406, 2.385, 12.594], [4.756, 4.007, 8.367], [6.944, 9.255, 10.236], [0.583, 4.335, 8.707], [6.228, 1.252, 11.529], [4.127, 8.59, 11.339], [0.914, 9.46, 8.957], [7.845, 2.907, 6.48], [1.235, 2.985, 12.02], [2.138, 10.373, 9.547], [8.814, 4.104, 5.959], [8.344, 1.584, 5.645], [6.611, 7.559, 8.276], [1.002, 4.284, 5.564], [5.262, 9.753, 6.635], [1.362, 9.98, 6.443], [8.335, 0.04, 6.167], [10.143, 5.045, 6.058], [7.834, 1.142, 11.694], [5.351, 8.254, 6.012], [5.921, 4.485, 13.74], [7.962, 10.214, 12.42], [2.798, 0.661, 8.271], [9.836, 4.719, 12.362], [6.92, 8.994, 11.92], [3.617, 1.654, 12.099], [9.176, 7.733, 5.856], [5.084, 4.227, 6.798], [10.095, 8.07, 7.153], [2.203, 3.553, 6.389], [0.196, 9.522, 7.508], [6.27, 3.27, 6.23], [4.989, 9.603, 8.222], [5.119, 2.292, 12.025], [9.394, 0.018, 7.422], [8.603, 1.274, 10.261], [4.185, 4.02, 9.875], [2.123, 1.965, 6.084], [3.476, 5.885, 12.138], [5.29, 9.273, 12.249], [5.289, 3.452, 10.9], [6.756, 10.362, 6.506], [8.835, 9.25, 5.238], [4.84, 7.782, 10.13], [7.479, 7.646, 12.442], [10.26, 2.956, 8.88], [2.582, 0.539, 6.672], [6.294, 7.138, 6.729], [3.321, 7.5, 12.209], [7.734, 7.048, 6.048], [4.614, 5.368, 13.176], [8.331, 3.868, 10.426], [8.42, 3.935, 12.064], [7.223, 4.744, 12.744], [1.951, 5.406, 12.55], [1.47, 0.922, 10.575], [10.331, 5.324, 7.66], [2.939, 2.999, 10.03], [0.78, 4.986, 10.186], [8.763, 2.646, 9.415], [5.456, 2.917, 13.47], [3.7, 4.014, 5.981], [5.855, 8.626, 9.214], [5.888, 3.041, 18.404], [1.765, 7.432, 23.255], [5.263, 0.749, 24.782], [0.015, 1.062, 22.956], [5.262, 3.556, 24.72], [1.907, 4.772, 20.577], [8.766, 2.182, 23.25], [6.98, 3.372, 20.076], [9.91, 3.6, 15.873], [1.763, 0.749, 24.778], [3.56, 3.463, 20.662], [7.141, 5.374, 19.848], [5.266, 8.809, 24.728], [5.266, 7.433, 23.259], [3.132, 10.202, 18.87], [0.494, 2.711, 18.918], [3.516, 10.098, 24.354], [1.654, 7.635, 21.128], [0.017, 10.1, 24.352], [5.234, 7.779, 21.124], [3.514, 1.064, 22.962], [8.765, 5.997, 24.78], [5.26, 5.996, 24.782], [7.019, 8.841, 22.777], [0.124, 3.616, 20.688], [0.015, 6.316, 22.96], [9.986, 4.184, 17.635], [3.351, 7.392, 19.16], [1.763, 5.996, 24.776], [3.514, 6.316, 22.96], [1.761, 3.556, 24.715], [7.014, 6.317, 22.967], [1.73, 10.15, 20.999], [3.508, 3.586, 22.765], [0.012, 4.845, 24.344], [8.791, 10.205, 20.933], [0.014, 8.836, 22.774], [4.62, 4.958, 20.174], [1.502, 6.36, 19.425], [3.511, 4.846, 24.346], [5.264, 2.182, 23.253], [8.812, 2.585, 21.036], [10.461, 7.758, 19.022], [7.016, 10.099, 24.358], [5.199, 0.39, 16.987], [1.764, 2.181, 23.246], [6.94, 9.424, 20.647], [1.768, 8.807, 24.724], [8.763, 3.558, 24.719], [0.01, 3.587, 22.762], [1.725, 1.008, 19.495], [3.425, 8.967, 20.586], [10.439, 9.1, 20.649], [8.816, 7.642, 21.129], [7.013, 3.59, 22.767], [7.015, 1.067, 22.968], [8.766, 8.808, 24.732], [8.42, 3.123, 18.545], [5.054, 10.208, 20.489], [7.013, 4.847, 24.351], [8.619, 6.719, 19.293], [5.101, 1.046, 18.742], [10.013, 5.291, 19.846], [8.77, 0.75, 24.779], [5.338, 6.568, 19.386], [1.181, 5.464, 17.677], [3.337, 2.287, 19.035], [7.019, 8.056, 19.104], [0.029, 0.041, 19.027], [3.523, 8.84, 22.772], [1.733, 2.291, 21.164], [8.766, 7.435, 23.26], [6.339, 4.645, 15.244], [3.346, 3.83, 16.474], [6.151, 8.414, 16.03], [9.242, 7.271, 10.104], [6.735, 4.696, 17.242], [5.433, 6.12, 17.514], [5.324, 2.451, 21.08], [8.556, 5.728, 17.477], [9.2, 6.352, 14.739], [8.939, 1.181, 19.497], [7.051, 0.641, 19.345], [2.179, 8.785, 16.708], [7.763, 1.6, 15.846]]}, "structure_after_r2SCAN": {"cell_angstrom": [10.5, 10.5, 30.0], "elements": "O O O O O Si O Si O O O O Si O Si O Si O Si O O O O Si O Si Si Si O Si O O O Si O Si Si O Si Si O O Si O O Si O Si O O O O O O O Si Si O O O O Si O O O O O O Si O O Si O Hf O O O O Hf Hf O O Hf O O Hf O O Hf O Hf O O O O O Hf O Hf O O O O O O O Hf O O O Hf Hf Hf O O Hf O Hf Hf O O O Hf Hf Hf O O O O O O Hf Hf Hf O O Hf O O O O O O Hf O Cs Cs Cs Mg O O O Cs Mg O Cs Cs", "tags": "0001011101010110011000000001011011100000001011011100110001011111101111011222212112112211212122221211222212212112211212122211112221121112111112121111111111111", "positions_angstrom": [[1.98, 3.914, 7.978], [7.871, 2.614, 8.095], [5.545, 5.747, 6.599], [3.152, 9.647, 10.503], [4.013, 0.08, 6.019], [2.29, 2.164, 11.233], [3.607, 5.483, 10.447], [0.776, 4.574, 11.773], [9.98, 6.447, 5.218], [8.409, 2.468, 12.619], [4.756, 4.007, 8.367], [6.928, 9.352, 10.185], [0.583, 4.335, 8.707], [6.2, 1.357, 11.606], [4.12, 8.645, 11.319], [0.914, 9.46, 8.957], [7.845, 2.907, 6.48], [1.173, 3.029, 12.005], [2.118, 10.409, 9.556], [8.814, 4.104, 5.959], [8.344, 1.584, 5.645], [6.611, 7.559, 8.276], [1.002, 4.284, 5.564], [5.262, 9.753, 6.635], [1.362, 9.98, 6.443], [8.335, 0.04, 6.167], [10.143, 5.045, 6.058], [7.807, 1.231, 11.748], [5.351, 8.254, 6.012], [5.82, 4.688, 13.686], [7.929, 10.269, 12.409], [2.798, 0.661, 8.271], [9.795, 4.827, 12.352], [6.906, 9.07, 11.869], [3.58, 1.741, 12.117], [9.176, 7.733, 5.856], [5.084, 4.227, 6.798], [10.095, 8.07, 7.153], [2.203, 3.553, 6.389], [0.196, 9.522, 7.508], [6.27, 3.27, 6.23], [4.989, 9.603, 8.222], [5.081, 2.406, 12.072], [9.394, 0.018, 7.422], [8.563, 1.326, 10.292], [4.132, 4.06, 9.86], [2.123, 1.965, 6.084], [3.388, 5.975, 12.005], [5.28, 9.33, 12.215], [5.228, 3.517, 10.89], [6.756, 10.362, 6.506], [8.835, 9.25, 5.238], [4.846, 7.814, 10.129], [7.46, 7.686, 12.271], [10.26, 2.956, 8.88], [2.582, 0.539, 6.672], [6.294, 7.138, 6.729], [3.221, 7.588, 12.117], [7.734, 7.048, 6.048], [4.565, 5.486, 12.947], [8.326, 3.916, 10.445], [8.384, 4.026, 12.117], [7.157, 4.833, 12.71], [1.899, 5.48, 12.476], [1.449, 0.957, 10.575], [10.331, 5.324, 7.66], [2.897, 3.023, 10.018], [0.747, 5.001, 10.167], [8.748, 2.691, 9.447], [5.395, 3.088, 13.478], [3.7, 4.014, 5.981], [5.864, 8.64, 9.214], [5.076, 3.828, 18.125], [0.932, 8.333, 22.918], [4.43, 1.65, 24.445], [-0.818, 1.964, 22.619], [4.429, 4.457, 24.383], [1.114, 5.674, 20.186], [7.933, 3.083, 22.912], [6.131, 4.258, 19.8], [9.304, 4.398, 15.549], [0.93, 1.651, 24.44], [2.736, 4.352, 20.329], [6.343, 6.247, 19.452], [4.434, 9.71, 24.391], [4.433, 8.334, 22.922], [2.317, 11.069, 18.546], [-0.354, 3.604, 18.598], [2.683, 10.999, 24.017], [0.846, 8.531, 20.766], [-0.816, 11.001, 24.015], [4.419, 8.632, 20.756], [2.682, 1.965, 22.625], [7.933, 6.898, 24.442], [4.428, 6.897, 24.445], [6.186, 9.742, 22.44], [-0.663, 4.54, 20.376], [-0.818, 7.217, 22.623], [9.249, 5.046, 17.313], [2.568, 8.26, 18.792], [0.931, 6.897, 24.438], [2.682, 7.218, 22.622], [0.928, 4.458, 24.378], [6.182, 7.218, 22.63], [0.918, 11.05, 20.666], [2.676, 4.487, 22.428], [-0.82, 5.746, 24.007], [7.973, 11.096, 20.661], [-0.818, 9.738, 22.437], [3.836, 5.794, 19.736], [0.698, 7.286, 19.059], [2.678, 5.747, 24.009], [4.431, 3.083, 22.916], [7.975, 3.524, 20.67], [9.65, 8.669, 18.697], [6.183, 11.0, 24.021], [4.441, 1.09, 16.718], [0.931, 3.082, 22.909], [6.146, 10.27, 20.333], [0.935, 9.708, 24.386], [7.931, 4.459, 24.381], [-0.823, 4.488, 22.424], [0.899, 1.884, 19.163], [2.613, 9.834, 20.26], [9.624, 9.998, 20.331], [7.971, 8.544, 20.778], [6.18, 4.492, 22.43], [6.182, 1.968, 22.631], [7.934, 9.71, 24.394], [7.562, 4.145, 18.145], [4.252, 11.072, 20.18], [6.18, 5.748, 24.014], [7.845, 7.604, 18.962], [4.287, 1.863, 18.451], [9.239, 6.193, 19.489], [7.937, 1.651, 24.442], [4.551, 7.441, 19.013], [0.416, 6.36, 17.304], [2.521, 3.148, 18.706], [6.226, 8.926, 18.748], [-0.819, 0.95, 18.727], [2.691, 9.741, 22.435], [0.907, 3.194, 20.816], [7.933, 8.337, 22.923], [6.008, 5.047, 15.171], [2.776, 4.819, 16.306], [6.021, 9.083, 15.843], [9.283, 7.303, 10.204], [6.145, 5.468, 17.106], [4.756, 6.958, 17.128], [4.491, 3.332, 20.751], [7.888, 6.689, 17.101], [9.354, 7.087, 14.61], [8.119, 2.053, 19.282], [6.261, 1.493, 19.018], [2.285, 9.725, 16.212], [7.174, 2.211, 15.988]]}, "run_times": ["melt and quench of 2 cells with the learned potential PET-MAD, 64 runs (157 atoms): 2,923 to 5,324 s each on 4 vCPUs (AMD EPYC, Intel Xeon).", "r²SCAN relaxation, 126 runs (157 atoms): 111 to 1,093 s each on 16 vCPUs (AMD EPYC, Intel Xeon).", "HSE06 single point, 4 runs (157 atoms): 379 to 848 s each on 16 vCPUs (AMD EPYC, Intel Xeon)."]}